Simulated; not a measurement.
{"material": "amorphous Ge₃₆As₃₀Te₃₄", "nominal_atomic_percent": {"As": 30.0, "Ge": 36.0, "Te": 34.0}, "how_its_cells_were_made": "A learned potential (a NEP) cooled 6 melts of about 100 atoms (starting temperature 1200 K) at 0.7 K/ps, under 0.3 GPa, and another, PET-MAD, annealed them. VASP, in r²SCAN+rVV10 without spin, then relaxed each glass's atoms and volume at 0 K. The melts were cooled under a load, which was chosen to bring six trial glasses near their measured densities. So fast a quench leaves more disorder than a real glass has, and the composition may really crystallise or unmix.", "cell": "Number 6 of 6. One cell's values scatter about the glass's.", "atoms_in_the_cell": {"As": 30, "Ge": 36, "Te": 34}, "structure": {"method": "A learned potential's quench, last relaxed in r²SCAN+rVV10 by our DFT code.", "cubic_cell_side_angstrom": 14.179, "positions_angstrom": {"As": [[3.39, 8.48, 2.6], [11.88, 6.97, 2.83], [1.04, 3.05, 13.17], [8.02, 8.04, 3.49], [3.47, 1.1, 10.39], [5.24, 2.29, 5.76], [6.05, 0.49, 4.14], [8.86, 12.16, 11.42], [0.63, 7.33, 6.61], [5.2, 9.28, 5.48], [4.29, 6.33, 3.55], [13.55, 1.23, 4.77], [2.74, 14.16, 8.29], [12.89, 3.75, 1.93], [1.0, 6.33, 9.87], [3.82, 0.11, 3.13], [5.92, 12.79, 5.85], [4.96, 7.36, 9.26], [3.93, 11.41, 5.45], [6.12, 10.59, 2.34], [1.45, 7.42, 1.38], [12.6, 10.55, 2.36], [11.73, 0.16, 3.42], [0.76, 13.38, 5.04], [2.59, 3.16, 2.67], [7.5, 10.04, 4.86], [9.7, 7.09, 6.53], [8.07, 0.9, 13.36], [12.47, 4.92, 4.08], [11.69, 2.35, 12.38]], "Ge": [[1.34, 5.32, 12.16], [4.11, 11.89, 3.05], [9.98, 4.16, 9.22], [11.29, 13.0, 11.42], [3.11, 2.79, 0.26], [7.32, 4.52, 12.5], [11.95, 10.49, 6.39], [5.03, 4.29, 13.78], [10.36, 8.2, 4.33], [10.8, 10.69, 4.15], [12.89, 1.47, 7.96], [3.27, 11.94, 9.31], [9.24, 11.47, 13.72], [0.35, 2.13, 2.7], [7.36, 2.52, 7.07], [1.23, 1.6, 11.21], [13.86, 8.47, 2.86], [2.06, 5.54, 2.92], [0.1, 12.31, 2.87], [9.48, 2.39, 5.8], [7.4, 2.22, 11.3], [10.96, 2.24, 2.31], [2.38, 4.83, 8.46], [7.31, 7.55, 0.53], [12.61, 10.46, 13.64], [0.56, 5.49, 4.9], [11.51, 4.86, 12.54], [10.0, 2.18, 0.02], [8.34, 9.1, 7.02], [9.86, 2.22, 10.71], [2.55, 12.11, 11.68], [5.95, 9.17, 7.87], [4.26, 0.6, 0.7], [4.94, 0.33, 7.26], [9.76, 9.93, 10.54], [2.69, 8.26, 9.99]], "Te": [[4.69, 12.83, 13.13], [9.39, 4.87, 0.15], [7.57, 4.76, 8.46], [9.17, 3.67, 3.58], [1.77, 10.07, 8.33], [13.43, 6.45, 13.45], [6.0, 5.38, 1.81], [10.63, 0.37, 9.03], [9.77, 11.09, 7.97], [7.41, 6.28, 5.35], [1.3, 3.48, 6.48], [0.33, 0.11, 1.07], [7.19, 0.44, 8.63], [10.25, 9.09, 14.09], [3.94, 6.36, 7.06], [6.56, 1.87, 1.04], [11.47, 3.68, 7.07], [12.47, 8.18, 7.62], [3.64, 6.35, 12.82], [2.07, 11.1, 1.6], [12.43, 10.55, 10.81], [7.44, 12.5, 1.19], [9.89, 14.06, 5.22], [13.73, 3.14, 9.94], [10.91, 6.24, 10.43], [4.97, 9.09, 0.46], [0.19, 13.38, 11.47], [13.55, 12.48, 7.14], [7.1, 7.07, 11.98], [11.3, 12.91, 0.17], [1.07, 9.25, 4.94], [5.83, 11.36, 9.29], [2.12, 9.57, 12.26], [4.28, 3.43, 9.61]]}}, "density": {"method": "The volume that VASP's r²SCAN+rVV10 gave after the learned potential's quench.", "known_error": "It was about 4% under the measured density in 32 chalcogenide glasses and films.", "g_per_cm3": 5.36}, "thermal_conductivity": {"method": "Calculated by the harmonic theory of Allen and Feldman, in r²SCAN+rVV10 without spin, by our plane-wave PAW DFT code. That relaxed the cell's atoms again at its volume, to 0.003 eV/Å, and found its force constants by perturbation theory, at 300 eV and Γ. They were interpolated to 4×4×4 wavevectors. The long-ranged forces of the Born charges are left out in this cell, where the filled and empty levels at that k-point, which may be a defect's, lie within 0.5 eV, and the levels there are smeared by 0.05 eV. A mode's diffusivity sums its couplings to the others by the heat flux, and we gave that sum's delta function a Gaussian's standard deviation of 0.41 meV, which is four spacings of the lower half of the modes. The modes have Bose–Einstein statistics, and the structure is frozen at every temperature. Anharmonicity, the long free paths of sound waves, any electrons' heat and a film's interfaces are left out.", "known_error": "It usually reads low, and it failed its check on changes. For about 35 chalcogenide glasses and films at room temperature, it gave a median of about 0.75 of the measured value, and 0.6 to 1.15 for eight in ten. Most bulk selenides read about 0.7, as did Ge₂Sb₂Te₅, the best-measured film, while one laboratory's films and two Te-rich glasses mostly read high. It followed the changes among bulk Ge–Ga–Se glasses, but among like tellurides it did worse than assuming none. Other temperatures are unchecked, and many such glasses soften or crystallise below 600 K.", "at_300_k_w_per_m_k": 0.165, "along_x_y_and_z_at_300_k_w_per_m_k": [0.176, 0.163, 0.157], "by_temperature_w_per_m_k": {"100 K": 0.15, "150 K": 0.159, "200 K": 0.162, "250 K": 0.164, "300 K": 0.165, "400 K": 0.166, "500 K": 0.167, "600 K": 0.167}}, "run_times": ["r²SCAN+rVV10 relaxation, perturbation theory and Allen–Feldman sums in our DFT code (100 atoms): 786 s on 16 vCPUs (AMD EPYC)."]}